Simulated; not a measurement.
{"formula": "K3Ag3As2", "space_group": "R-3m", "property": "point defect", "of": {"defect": "K on Ag's site"}, "method": {"name": "r²SCAN+rVV10 supercell at one k-point, searched from several starting structures in PBEsol, corrected for its size, and set against HSE06's band edges", "program": "VASP 6.6.1, with our DFT code for the band edges and the permittivity, and pydefect 0.10.1 for the correction", "known_error": "This sort of defect wasn't checked systematically, but donors' levels deeper than 0.1 eV were 0.4 eV from measured ones on average, and anion vacancies' 0.6 eV, and localised holes were up to 0.8 eV too deep; formation energies were 0.5 eV off for Schottky and Frenkel pairs, nearly all in halides, and a like calculation of neutral oxygen vacancies was 0.8 eV off."}, "notes": ["Charges from +2 to −2 were calculated, in a supercell of 48 atoms whose images lie 11.5 Å apart. There, at one mean-value k-point, away from Γ, VASP relaxed 14 defect structures with PBEsol, and then, with r²SCAN+rVV10, the best at each charge that the defect held. A relaxation stops, often at its first step in the second functional, once it is predicted to gain under 4 meV more in the first or 8 meV in the second, and that gain is counted. One that runs out of steps may have up to 50 meV left. The size correction (after Kumagai and Oba) uses a static permittivity of 11.6 to 11.9 by axis.", "The remaining notes are on the crystal's structure and ground state.", "The gap in r²SCAN+rVV10 is typically 20 to 30% too narrow, by our tests."], "caution": "Some of these results are doubtful; see the notes after them.", "values": {"host_band_gap_eV": 1.64, "stable_charges": [1, 0], "transition_levels": [{"charges": "+1/0", "above_valence_band_eV": 0.25, "below_conduction_band_eV": 1.39}], "formation_energy_with_fermi_level_at_valence_band_top_eV": {"+1": 1.33, "0": 1.58}, "formation_energy_with_fermi_level_in_mid_gap_eV": 1.58, "growth_for_these_energies": {"favours_the_defect": "most", "chemical_potentials_from_elements_at_0_K_eV": {"K": -0.51, "Ag": 0.0}, "in_equilibrium_with": ["solid K₂AgAs from the Materials Project"]}, "opposite_growth": {"chemical_potentials_from_elements_at_0_K_eV": {"K": -0.96, "Ag": 0.0}, "in_equilibrium_with": ["elemental Ag", "solid K₂As₃ (structure by analogy)"], "adds_to_formation_energy_eV": 0.45}, "unpaired_electrons": {"+1": 1, "0": 0}}, "structure": {"cell": {"a": 5.909, "c": 21.313}, "sites": [["K", "3a", 0, 0, 0], ["K", "6c", 0, 0, 0.4089], ["Ag", "9d", 0.5, 0, 0.5], ["As", "6c", 0, 0, 0.2557]], "relaxed_in": "r²SCAN+rVV10", "starting_structure": "a measured one from the Crystallography Open Database"}, "ground_state": {"method": "r²SCAN+rVV10", "program": "our DFT code", "energy_above_hull_meV_per_atom": 0, "magnetic_order": "none"}, "notes_on_the_results": {"notes": ["Aligned by the mean electrostatic potential, HSE06's valence-band top lies 0.26 eV below r²SCAN+rVV10's, and its conduction-band bottom 0.10 eV above r²SCAN+rVV10's, whose gap is 1.28 eV with the supercell's settings. Unless it is said below, a deep level stays put while those edges move, so its depth changes by that edge's shift.", "At the level (+1/0) the hole is localised on and around one As (one with 2 Ag and 7 K neighbours), though it is at the point of spreading. Its energy is taken from the orbital that it empties, in the distorted cell with that orbital filled, since r²SCAN would spread it out, and moves with the valence-band top from r²SCAN to HSE06. In our tests holes that spread this far over their neighbours came out 0.2 to 0.3 eV too deep in a cell of the usual size.", "At a charge of 0, it has 2 As at 3.02 Å, 4 Ag at 3.12 Å and 4 K at 3.57 Å, where Ag had 2 As at 2.55 Å, 4 Ag at 2.95 Å and 4 K at 3.54 Å. At a charge of +1 the defect has the localised hole. 26% of its orbital is on one As, with 18% on another As and 11% on one K, up to 6.0 Å away. The first As's 2 bonds to Ag, of 2.54 Å, lengthen by 0.01 Å, and its 7 bonds to K, of 3.02 to 3.63 Å, change by between −0.04 and +0.13 Å.", "The following capture's numbers are only for information, and aren't settled, since the carrier is loosely trapped, and in GaN such a one's emission came out 0.8 eV too low. At a charge of +1 the defect can capture an electron from the conduction-band bottom, which frees 1.39 eV. The atoms then move, by 2.0 amu^½ Å in mass-weighted distance, and give 0.19 eV to phonons, so the emission peaks at 1.20 eV. Of that relaxation, 0.08 eV is the correction for the cell's size, mostly for the ions' polarisation beyond it. The motion and its forces are only those within the cell. By the forces that set off that motion, the phonons' mean energy is 21 meV, and so the Huang–Rhys factor is 9.2. That makes the band 0.15 eV wide at half its height in the cold, and 0.24 eV at 300 K. The two states' parabolas cross 1.9 eV up, which is the classical barrier to capture without light. Any error in HSE06's gap passes into these energies.", "At a charge of +1 the hole is no deeper than so loose a carrier can come out too deep, so it may not be localised at all. An electron that might trap itself beside it wasn't sought. Only the nearest neighbours are listed, so longer bonds may be left out."]}, "run_times": {"this_property": ["Our DFT code, r²SCAN single point, 2 runs (8 atoms): 6 s (50 k-points) and 6 s (196 k-points) on 4 vCPUs (AMD EPYC).", "Our DFT code, r²SCAN single point with band energies, 2 runs (8 atoms, 50 k-points): 4 s (bands at 12 k-points) and 7 s (bands at 48 k-points) on 4 vCPUs (AMD EPYC).", "Our DFT code, HSE06 single point with band energies (8 atoms, 108 k-points, bands at 2 k-points): 78 s on 16 vCPUs (AMD EPYC).", "Our DFT code, r²SCAN single point with band energies (8 atoms, 108 k-points, bands at 4 k-points): 8 s on 4 vCPUs (AMD EPYC).", "Our DFT code, r²SCAN DFPT Γ-point phonons, permittivity and Born charges with their ground state (8 atoms, 128 k-points, further k-points of its own for the field's response): 62 s on 16 vCPUs (AMD EPYC).", "pydefect, finite-size charge corrections, 14 runs: 2 to 4 s each on 4 vCPUs (Intel Xeon), summing to 30 s.", "Its runs, timed or not, include those on the perfect crystal, and any on an element, but not those behind its hull of competing phases."]}}